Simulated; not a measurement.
{"formula": "Sr2LuPaO6", "space_group": "P2_1/c", "property": "relaxed structure and formation energy", "method": {"name": "r²SCAN", "program": "dft", "known_error": "On compounds of Pa to Cm in our tests, with or without rVV10, it missed over 50 measured formation enthalpies by 0.07 to 0.08 eV per atom and 147 volumes by 2.2% on average. Its competing phases and elements may have used any of our builds. Put on one zero, their energies agreed within 0.13 meV per atom in nine of ten, but about one magnetic run in fifty ended in another state."}, "notes": ["The values with spin–orbit coupling rest on a further run, with no atom moved. All the others leave it out. With Pa to Cm we haven't tested the coupling's effect on the formation energy against measurement, and it can differ much between functionals and between programs.", "The hull is built from a list of measured and predicted phases of these elements, in the same method. Most of those were relaxed by a learned potential and then loosely by DFT, which in a few left the potential's cell as it was.", "In our tests the cohesive energies of Th to Cm missed by up to 1 eV per atom.", "A label such as O1 counts that element's sites, in the structure's order.", "Our list of phases has no other structure of this formula, so none was compared.", "Few compounds of Pa have been made, so a missing competing phase is likelier than usual.", "Protactinium has no stable isotope, so this crystal is radioactive.", "Where empty 5f levels set the gap, that in r²SCAN can be far narrower than a hybrid functional's, and we haven't tested it against measurement.", "With spin–orbit coupling a gap in r²SCAN is usually too narrow, so it needn't be nearer the real one than the gap without."], "values": {"formation_energy_eV_per_atom": -3.648, "energy_above_hull_meV_per_atom": 0, "cohesive_energy_eV_per_atom": 6.78, "band_gap_eV": 3.65, "gap_is_direct": false, "least_direct_gap_eV": 3.7, "density_g_per_cm3": 7.38, "volume_Å3_per_atom": 15.24, "magnetic_order": "none", "formation_energy_with_spin_orbit_eV_per_atom": -3.659, "band_gap_with_spin_orbit_eV": 3.34, "least_direct_gap_with_spin_orbit_eV": 3.39, "dimensions_of_bonding": 3, "is_polar": false, "nearest_neighbours_Å": {"Pa–O": 2.18, "Lu–O": 2.22, "Sr–O": 2.5}, "neighbours": {"Sr": "8 O at 2.50 to 3.04 Å [2 more O at 3.52 to 3.57 Å]", "Lu": "6 O at 2.22 Å [LuO₆ octahedron]", "Pa": "6 O (2 at 2.18 and 4 at 2.19 Å) [PaO₆ octahedron]", "O1": "1 Pa at 2.19 Å, 1 Lu at 2.22 Å and 2 Sr at 2.50 and 2.63 Å", "O2": "1 Pa at 2.18 Å, 1 Lu at 2.22 Å and 3 Sr (1 at 2.53, 1 at 2.83 and 1 at 3.01 Å)", "O3": "1 Pa at 2.19 Å, 1 Lu at 2.22 Å and 3 Sr (1 at 2.52, 1 at 2.82 and 1 at 3.04 Å)"}, "shortest_distances_of_other_pairs_Å": {"Sr–Lu": 3.48, "Sr–Pa": 3.49}, "lowest_mixture_of_other_formulas": [{"formula": "Sr4Pa2O9", "space_group": "P2_1/c", "share_of_atoms": 0.5, "formation_energy_eV_per_atom": -3.536, "structure_is_by_analogy": true}, {"formula": "SrLu2O4", "space_group": "Pnma", "share_of_atoms": 0.35, "formation_energy_eV_per_atom": -3.634, "structure_is_from": "the Materials Project"}, {"formula": "SrPa2O6", "space_group": "C2/m", "share_of_atoms": 0.15, "formation_energy_eV_per_atom": -3.865, "structure_is_from": "our own calculations"}], "energy_above_that_mixture_meV_per_atom": -28}, "structure": {"cell": {"a": 5.94, "b": 6.063, "c": 10.352, "beta": 125.18}, "sites": [["Sr", "4e", 0.261, 0.0433, 0.7495], ["Lu", "2a", 0, 0, 0], ["Pa", "2d", 0.5, 0, 0.5], ["O", "4e", 0.1542, 0.0358, 0.2523], ["O", "4e", 0.257, 0.7022, 0.0509], ["O", "4e", 0.3516, 0.208, 0.0536]], "relaxed_in": "r²SCAN", "before_relaxation": {"source": "a guess, made by putting other elements into a known structure and scaling its cell", "space_group": "P2_1/c", "cell": {"a": 5.993, "b": 5.992, "c": 10.372, "beta": 125.15}, "sites": [["Sr", "4e", 0.2556, 0.0256, 0.7527], ["Lu", "2a", 0, 0, 0], ["Pa", "2d", 0.5, 0, 0.5], ["O", "4e", 0.1884, 0.0141, 0.2604], ["O", "4e", 0.2647, 0.7036, 0.0398], ["O", "4e", 0.335, 0.2198, 0.0345]]}}, "notes_on_the_results": {"notes": ["DFT reaches this structure both by itself and after a learned potential has taken the relaxation's first steps. No distortion of lower symmetry was looked for, except any that an order of spins or orbitals brings, so the crystal may be unstable against one.", "Through its 8 O, Sr shares faces with 1 Lu and 1 Pa, edges with 4 Sr, 2 Lu and 2 Pa, and corners with 6 Sr, 1 Lu and 1 Pa. Through its 6 O, Lu shares faces with 2 Sr, edges with 4 Sr, and corners with 2 Sr and 6 Pa. Through its 6 O, Pa shares faces with 2 Sr, edges with 4 Sr, and corners with 2 Sr and 6 Lu.", "The formation energy is relative to fcc Sr (ferromagnetic in r²SCAN, unlike the real metal; the moments lower that metal by about 8 meV per Sr atom), hcp Lu (ferromagnetic in r²SCAN, unlike the real metal; the moments lower that metal by about 25 meV per Lu atom), tetragonal Pa and O₂ molecules.", "The relaxed crystal is itself among the listed phases, one from our own calculations.", "No moments survive from a start with parallel spins.", "The band gap is indirect, from Γ to the zone-boundary point k = (0.5, 0, −1). The least direct gap lies at the zone-boundary point k = (0.5, 0.5, −0.5). Here k is in the reciprocal axes of the conventional cell."]}, "run_times": {"relaxation_and_ground_state": ["The learned potential PET-MAD, first guess at the structure, which DFT may not use (20 atoms): 21 s on 4 vCPUs (AMD EPYC).", "r²SCAN single point, 3 runs (20 atoms): from 24 s (24 k-points) to 45 s (36 k-points, spin-polarised) on 4 vCPUs (Intel Xeon), summing to 1.9 min.", "r²SCAN single point (20 atoms, 140 k-points): 17 s on 16 vCPUs (Intel Xeon).", "r²SCAN relaxation, 2 runs (20 atoms, 5 steps): 15 s (36 k-points) and 15 s (24 k-points) on 16 vCPUs (Intel Xeon).", "r²SCAN single point with band energies, 2 runs (20 atoms, 36 k-points): 11 s (bands at 42 k-points) and 23 s (bands at 97 k-points) on 16 vCPUs.", "r²SCAN+SOC single point with band energies, 2 runs (20 atoms, 24 k-points): 21 s (bands at 13 k-points) and 23 s (with a search for the band edges over many further k-points) on 16 vCPUs (Intel Xeon).", "Together these used 42 vCPU-minutes."]}}